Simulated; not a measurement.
{"formula": "TlCrBr4", "space_group": "C2/c", "property": "magnetic ground state among collinear orders", "method": {"name": "r²SCAN+U+rVV10 (U = 1 eV on Cr)", "program": "dft", "known_error": "On oxides and halides with a U in our tests, it told rightly whether a magnet has a net moment or is an antiferromagnet in 158 of 184, missed measured ordered moments by 0.3 μB on average, and gave an order to 10 of 11 that really have none. Its competing phases and elements may have used any of our builds. Put on one zero, their energies agreed within 0.13 meV per atom in nine of ten, but about one magnetic run in fifty ended in another state."}, "notes": ["The moments are spins alone, and a site's is that within a sphere whose radius is about 0.4 of its atom's shortest bond.", "A label such as Br1 counts that element's sites, in the structure's order.", "The values with spin–orbit coupling rest on a further run, with no atom moved and the spins started along c. All the others leave it out.", "In our tests on five chlorides and bromides, the gap in r²SCAN with a U was up to 1.5 eV too narrow."], "caution": "Some of these results are doubtful; see the notes after them.", "values": {"magnetic_order": "ferromagnetic", "kind_of_order_is_decided_in_this_method": false, "net_moment_μB_per_formula_unit": 3.0, "magnetisation_T": 0.19, "site_moments_μB": {"Cr": 2.88, "Br1": -0.05}, "with_spin_orbit": {"sizes_of_spin_moments_μB": {"Cr": 2.88}, "net_spin_moment_μB_per_formula_unit": 3.0}, "without_it_on_the_same_k_points": {"sizes_of_spin_moments_μB": {"Cr": 2.88}, "net_spin_moment_μB_per_formula_unit": 3.0}, "list_of_orders": [{"order": "parallel spins", "energy_meV_per_magnetic_atom": 0}, {"order": "spins opposed in none of the Cr–Cr pairs at 3.73 Å and half at 6.56 Å", "energy_meV_per_magnetic_atom": 0.2}, {"order": "spins opposed in none of the Cr–Cr pairs at 3.73 Å and all at 6.56 Å", "energy_meV_per_magnetic_atom": 0.6}, {"order": "spins opposed in 1/4 of the Cr–Cr pairs at 3.73 Å and half at 6.56 Å", "energy_meV_per_magnetic_atom": 3.7}, {"order": "spins opposed in all of the Cr–Cr pairs at 3.73 Å and none at 6.56 Å", "energy_meV_per_magnetic_atom": 12.2}]}, "structure": {"cell": {"a": 9.536, "b": 13.665, "c": 6.334, "beta": 116.35}, "sites": [["Tl", "4e", 0, 0.1473, 0.25], ["Cr", "4e", 0, 0.5722, 0.25], ["Br", "8f", 0.1718, 0.4428, 0.186], ["Br", "8f", 0.1568, 0.2965, 0.6893]], "relaxed_in": "r²SCAN+U+rVV10 (U = 1 eV on Cr)", "starting_structure": "a calculated one from the Alexandria database"}, "ground_state": {"method": "r²SCAN+U+rVV10", "program": "dft", "energy_above_hull_meV_per_atom": 65}, "notes_on_the_results": {"notes": ["By their coarse meshes of k-points, the list's energies can be several meV off.", "The crystal's relaxation moved far from the starting structure.", "The magnetic order is undecided, since the lowest states are too close to rank with confidence. One of them has opposed spins and no net moment, and the values are for another.", "This is the lowest state found from 16 collinear starts. The list's distances and energies, per Cr, are from rougher runs with fewer k-points, on the structure relaxed from parallel spins. With the full k-points, and relaxed only where that promised a gain, the best other state lies 0.2 meV per Cr higher. The gap depends on the order: in r²SCAN+U+rVV10 and on the same k-points, another state, with opposed spins and no net moment, has a gap that is 0.06 eV wider. In the rougher runs, an opposed order at +0.6 meV per Cr has a gap in r²SCAN+U+rVV10 that is 0.14 eV wider than parallel spins'. The list leaves out further states, from +7.2 up."]}}